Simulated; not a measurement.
{"title": "Selective deposition: a molecule's loss from a full layer of nPrCOOH [butanoic acid] on amorphous Al₂O₃ with 7.2 OH per nm², by H₂ [hydrogen]", "notation": "A star marks what is bound to the surface. Where an atom or a bond is called the face's, it may be the layer's.", "scope": "Only a few sorts of loss were searched, and “the by-product” is whatever leaves the layer. No other isomer of what leaves was searched.", "series": [{"series": "Selective deposition: a molecule's loss from a layer of nPrCOOH [butanoic acid] on each surface, by H₂ [hydrogen]", "what_changes": "the surface"}, {"series": "Selective deposition: a molecule's loss from a layer of each inhibitor on amorphous Al₂O₃ with 7.2 OH per nm², by H₂ [hydrogen]", "what_changes": "the inhibitor"}, {"series": "Selective deposition: a molecule's loss from a layer of nPrCOOH [butanoic acid] on amorphous Al₂O₃ with 7.2 OH per nm², by each co-reactant", "what_changes": "the co-reactant"}], "method": {"slab": "The slab was cut from a glass that the learned potential PET-MAD-S 1.6 quenched from the melt, and that r²SCAN+rVV10 relaxed to zero stress. Its lower part is held, and carries three split water molecules. That potential placed the water, and annealed the slab, and r²SCAN+rVV10 then chose among several forms. It carries a layer of C₄H₇O₂ from nPrCOOH, held by O–Al bonds, in place of some of the face's OH (nPrCOOH + OH* → C₄H₇O₂* + H₂O), with 5 in the cell, or 4.5 per nm². Learned potentials proposed that packing, and it's full by our own criterion. For each sort of loss up to three molecules were tried, from the half that the potential finds better held (or the nearest pairs, for a disulfide), and the easiest is given. A weaker one may go sooner, and the last ones later. For this record DFT relaxed all but the 52 held atoms of the slab's 166 (Al₃₆C₂₀H₄₄O₆₆), in a periodic cell of 10.36 by 10.70 Å at 90° (1.11 nm²) that is 32.5 Å high.", "dft": "Plane-wave PAW DFT, with a cutoff of 540 eV (around which the plane waves fade out), the Γ point alone, Gaussian smearing of 0.01 eV and a dipole correction. Each gas is one molecule in a box, at the same cutoff. Structures were converged on r²SCAN+rVV10's own forces, to 0.03 eV/Å unless a doubt says otherwise, by our optimiser, in which a learned potential only chooses the next point. Each energy is then a single point with a search for lower electronic states, magnetic ones included. The values in HSE06-D3(BJ), optB88-vdW, rev-vdW-DF2 and ωB97M-V are such single points on r²SCAN+rVV10's structures, and not those methods' own minima or saddles.", "search_for_poses": "The bound state is the lowest unreacted one that the searches for reactions met, so only places near the reacting sites were tried.", "search_for_reactions": "The sorts of reaction were chosen by rule, from the molecule's groups and the face's sites. Each was searched with the potential PET-MAD (PET-MAD-S 1.6, learned from r²SCAN without spin), with D3(BJ) added, from many docked starts at a few sites of each kind, by climbing from half-made bonds and by driving them. DFT followed the likeliest paths of the likeliest sorts, going by their tops and by how firmly their products are held. A product is its own path's, and a lower one may lie at another site. A saddle has a negative curvature in DFT, and was followed down on both sides. No barrier was searched for between the gas, the bound state and a path's own start. A lower path, or another reaction altogether, may exist.", "warnings": "The optimiser's points go through the program's interface for dynamics, which can warn of a trajectory's energy whenever the search jumps to an unrelated structure. A real change of electronic state at a given structure shows against its single point, and is then listed as a doubt.", "states": "All of these are r²SCAN+rVV10's, unless a key names another method. An atom's number is its place in the cell, and a bonded neighbour is any atom within about 1.3 times the sum of the covalent radii, which at a saddle can be a mere contact. Energies count from the surface before the step, with any arriving gas far away. An imaginary wavenumber is from DFT's curvature along a direction that the optimiser's model gave, so its size is a lower limit. A slab's gap and edges are those of the whole thin slab at its k-points, surface states and underside included, so they aren't the material's own. Where a molecule has no bound empty level, its LUMO is a state of its box. The dipole is the whole cell's, and is positive where its positive end is on top. Lists of vibrations hold the other atoms still, and so can give a smaller imaginary one. Positions are those of the molecule and the atoms that hold it, with the vacuum along +z."}, "known_errors": ["This method's transition states missed our check against measurements: r²SCAN+rVV10 put 18 of 19, mostly of small molecules on silicon and metals, lower against the gas than experiments do, and was off by 0.38 eV on average (76% of their mean size, or 3.7 decades in a rate at 250 °C), and rev-vdW-DF2 by 0.30 eV (59%). A second check judged r²SCAN+rVV10's mean errors by pass marks that we fixed beforehand. Its measurements are mostly of small molecules, and its desorptions mostly of weakly bound ones, near 200 K. The 55 free-energy barriers to desorption from metals were 22% off, mostly too high, which passes, but is no better than guessing one value for all (rev-vdW-DF2 was 30% off, mostly too low, and misses). Without Au and Ag r²SCAN+rVV10's error is 32%, which would miss. The 31 on bare oxides and graphite were 18% off, which passes (rev-vdW-DF2 was 29% off, and misses). The 20 prefactors of desorption were 1.5 decades off, mostly too high, which only just passes, but is no better than guessing one value for all. The 16 free-energy barriers to a first reaction on metals were 26% off, mostly too low, which misses (rev-vdW-DF2 was 26% off, mostly too low, and misses). The 14 free-energy barriers to a layer's decomposition on metals were 51% off, mostly too high, which misses, and is no better than guessing one value for all (rev-vdW-DF2 was 50% off, and misses). The worst was four times too high, in a perfect layer that left its fragments no free site, and 3 more layers gave no value. The 10 chances that a precursor reacts at a collision were 4.2 decades off, too high in 8, which misses, and is no better than guessing one value for all (rev-vdW-DF2 was 4.0 decades off, too high in 8, and misses). About half of those references are our estimates from the dose that saturates a face, whereas the calculation is for its best site. The 12 chances that H₂ or CH₄ reacts at a collision with a metal were 1.6 decades off, too high in 12, which passes (rev-vdW-DF2 was 1.0 decades off, too high in 10, and passes). The 43 full layers' densities were 27% off, which misses. On metals the outcome was right for 42 of 43 molecules that react on heating, and 18 of 27 that leave whole, which misses. Another 5 of its slowest cases hadn't ended. No rate was checked for a precursor of Mo, Ru or Hf, on a native oxide, or for any precursor on a layer.", "Outside the rates, energies are electronic ones, extrapolated to no smearing, with no zero-point, thermal or entropy terms and no spin–orbit coupling. They hold for this slab and coverage, and the slab's size wasn't varied for this case.", "The layer is one small, perfect patch, and its neighbours' rearranging adds noise to every energy. A molecule beside a gap, a step or an earlier loss may go much sooner. One that has made further bonds to the face or to its neighbours, which this layer leaves out, may go much later.", "These are calculated steps on ideal slabs, and no forecast of whether or where a film grows, even where the methods agree. A rule that we built on such steps called 22 of 50 published cases of selective deposition rightly (44%), where always saying “no selectivity” gets 25.", "The Al₂O₃ slab isn't in its lowest form. The values here count from the slab as it was prepared, unless they say otherwise."], "doubts": ["This is one patch of 1.1 nm² of one glass, whose sites differ from each other and from other patches'.", "Some of these results are doubtful; see the notes after them."], "binding": {"reference": "The binding counts from another form of the surface, 0.13 eV below the prepared one in r²SCAN+rVV10, which was met in this search, so that the surface's own rearrangement isn't taken for binding. “The surface alone” below is that form, whose levels and dipole can differ from the prepared one's.", "value": {"quantity": "adsorption energy, which is negative where it binds. With its sign turned it's the barrier to desorption, if none lies in the way of adsorption", "eV": {"r²SCAN+rVV10": -0.09, "HSE06-D3(BJ)": -0.08, "optB88-vdW": -0.11, "rev-vdW-DF2": -0.08, "ωB97M-V": -0.1}, "agreement": "The slab's 5 methods with dispersion agree on the sign, and span 0.03 eV, about a value near zero."}, "held_by": "no bond or hydrogen bond, going by distances", "shortest_distances_Å": {"its H to the face's O": 2.48}, "states": {"the surface alone": {"bonded_neighbours_Å": {"O120": "C118 1.23", "H140": "C130 1.10"}, "bader_charges_e": {"O120": -1.26, "H140": 0.06}, "gap_eV": {"r²SCAN+rVV10": 4.09, "HSE06-D3(BJ)": 5.22}, "band_edges_from_the_vacuum_eV": {"r²SCAN+rVV10": {"highest_filled": -5.43, "lowest_empty": -1.34}, "HSE06-D3(BJ)": {"highest_filled": -6.29, "lowest_empty": -1.07}}, "dipole_e_Å": 0.26}, "the free molecule": {"bonded_neighbours_Å": {"H167": "H168 0.74", "H168": "H167 0.74"}, "bader_charges_e": {"H167": 0.0, "H168": 0.0}, "homo_lumo_gap_eV": {"r²SCAN+rVV10": 10.91, "HSE06-D3(BJ)": 11.49}}, "the bound molecule": {"bonded_neighbours_Å": {"O120": "C118 1.23", "H140": "C130 1.10", "H167": "H168 0.75", "H168": "H167 0.75"}, "bader_charges_e": {"O120": -1.26, "H140": 0.04, "H167": 0.02, "H168": -0.02, "sum over the atoms from the gas": 0.0}, "gap_eV": {"r²SCAN+rVV10": 4.13, "HSE06-D3(BJ)": 5.25}, "dipole_e_Å": 0.27}}, "vibrations": {"method": "r²SCAN+rVV10, harmonic, with imaginary wavenumbers written as negative", "moving_atoms": "H2", "zero_point_energy_less_the_reactants_eV": 0.08, "wavenumbers_per_cm": [4344, 397, 331, 273, 198, 127]}, "positions_Å": "C118 2.84 7.72 17.65; O120 2.21 6.68 17.51; C130 6.19 2.31 18.54; H140 5.26 2.64 18.06; H167 4.14 5.13 17.58; H168 4.86 4.94 17.49"}, "reactions": [{"sort": "the group's replacement by the co-reactant", "equation": "C₄H₇O₂* + H₂ → nPrCOOH + H*", "reacting_bonds": {"where_the_path's_search_began": "at an Al atom bonded to five O, for the second molecule that was tried", "bonds_to_form": ["H168–O119", "H167–Al72"], "bonds_to_break": ["H167–H168"], "bonds_free_to_break_or_stay": ["O119–Al72"]}, "outcome": "One saddle was found on the path.", "doubts": ["Some of these results are doubtful; see the notes after them."], "reference": "Its energies count from another form of the surface, 0.13 eV below the prepared one in r²SCAN+rVV10.", "values": [{"quantity": "barrier, from the bound molecule to the highest saddle", "eV": {"r²SCAN+rVV10": 1.9, "HSE06-D3(BJ)": 1.83, "optB88-vdW": 2.05, "rev-vdW-DF2": 1.91, "ωB97M-V": 2.08}, "agreement": "The slab's 5 methods with dispersion span 0.25 eV, or 13% of r²SCAN+rVV10's value."}, {"quantity": "energy of the highest saddle, from the reactants apart", "eV": {"r²SCAN+rVV10": 1.81, "HSE06-D3(BJ)": 1.75, "optB88-vdW": 1.94, "rev-vdW-DF2": 1.83, "ωB97M-V": 1.97}, "agreement": "The slab's 5 methods with dispersion agree on the sign, and span 0.22 eV, or 12% of r²SCAN+rVV10's value."}, {"quantity": "reaction energy with all the products on the surface, from the reactants apart", "eV": {"HSE06-D3(BJ)": 1.17, "optB88-vdW": 1.28, "rev-vdW-DF2": 1.21, "ωB97M-V": 1.32}}, {"quantity": "reaction energy with the by-product in the gas, from the reactants apart", "eV": {"r²SCAN+rVV10": 2.1, "HSE06-D3(BJ)": 1.94, "optB88-vdW": 2.32, "rev-vdW-DF2": 1.97, "ωB97M-V": 2.19}, "agreement": "The slab's 5 methods with dispersion agree on the sign, and span 0.38 eV, or 18% of r²SCAN+rVV10's value."}, {"quantity": "desorption energy of the by-product, which includes the surface's relaxation afterwards, with no barrier searched for", "eV": {"r²SCAN+rVV10": 0.81, "HSE06-D3(BJ)": 0.78, "optB88-vdW": 1.04, "rev-vdW-DF2": 0.76, "ωB97M-V": 0.87}, "agreement": "The slab's 5 methods with dispersion agree on the sign, and span 0.28 eV, or 35% of r²SCAN+rVV10's value."}], "notes": ["The search met a form of the surface 0.13 eV below the one that it began from, and energies count from the lower. A state that doesn't share that form may be too high by about as much."], "states": [{"state": "the path's start", "is": "a minimum", "energy_eV": 0.77, "lengths_Å": {"H168–O119": 2.73, "H167–Al72": 2.16, "H167–H168": 0.75, "O119–Al72": 1.8}}, {"state": "the saddle", "is": "a saddle", "energy_eV": 1.81, "lengths_Å": {"H168–O119": 1.19, "H167–Al72": 1.78, "H167–H168": 1.07, "O119–Al72": 2.11}, "angles_deg": {"H167–H168–O119": 150, "Al72–O119–H168": 63, "H168–H167–Al72": 79, "O119–Al72–H167": 68}, "imaginary_wavenumber_per_cm": 843, "bonded_neighbours_Å": {"Al72": "H167 1.78, H168 1.90, O57 1.82, O81 1.85, O75 1.91, O84 1.94, O119 2.11", "O119": "H168 1.19, C118 1.34, Al72 2.11", "H167": "Al72 1.78", "H168": "O119 1.19, Al72 1.90"}, "bader_charges_e": {"Al72": 2.59, "O119": -1.25, "H167": -0.61, "H168": 0.46}, "gap_eV": {"r²SCAN+rVV10": 4.56, "HSE06-D3(BJ)": 5.74}, "dipole_e_Å": 0.5}, {"state": "the path's end", "is": "a minimum", "lengths_Å": {"H168–O119": 0.99, "H167–Al72": 1.71, "H167–H168": 2.6, "O119–Al72": 3.29}, "bonded_neighbours_Å": {"Al72": "H167 1.71, O57 1.79, O75 1.87, O84 1.88, O81 1.89", "O119": "H168 0.99, C118 1.34", "H167": "Al72 1.71, Al65 1.93", "H168": "O119 0.99"}, "bader_charges_e": {"Al72": 2.56, "O119": -1.2, "H167": -0.79, "H168": 0.62}, "gap_eV": {"r²SCAN+rVV10": 4.54, "HSE06-D3(BJ)": 5.56}, "dipole_e_Å": 0.45, "other_bonds_since_the_reactants": "Al65–H167 formed, and Al88–O159 parted"}, {"state": "the surface after the step", "is": "a minimum", "lengths_Å": {"H167–Al72": 1.7}, "bonded_neighbours_Å": {"Al72": "H167 1.70, O57 1.80, O75 1.88, O84 1.88, O81 1.89", "H167": "Al72 1.70, Al65 1.90"}, "bader_charges_e": {"Al72": 2.56, "H167": -0.79}, "gap_eV": {"r²SCAN+rVV10": 4.48, "HSE06-D3(BJ)": 5.54}, "band_edges_from_the_vacuum_eV": {"r²SCAN+rVV10": {"highest_filled": -5.52, "lowest_empty": -1.04}, "HSE06-D3(BJ)": {"highest_filled": -6.25, "lowest_empty": -0.71}}, "dipole_e_Å": 0.47, "other_bonds_since_the_reactants": "Al65–H167 formed, and Al88–O159 parted"}, {"state": "the leaving gas", "is": "a molecule of C₄H₈O₂", "lengths_Å": {"H168–O119": 0.97}, "bonded_neighbours_Å": {"O119": "H168 0.97, C118 1.36", "H168": "O119 0.97"}, "bader_charges_e": {"O119": -1.15, "H168": 0.59}, "homo_lumo_gap_eV": {"r²SCAN+rVV10": 6.07, "HSE06-D3(BJ)": 7.2}}], "vibrations_at_its_top": {"method": "r²SCAN+rVV10, harmonic, with imaginary wavenumbers written as negative", "moving_atoms": "C4H9AlO2", "zero_point_energy_less_the_reactants_eV": 0.15, "wavenumbers_per_cm": [3096, 3090, 3078, 3063, 3023, 3014, 3010, 1857, 1739, 1614, 1500, 1489, 1471, 1437, 1428, 1397, 1380, 1358, 1291, 1241, 1210, 1174, 1107, 1091, 1060, 1035, 916, 881, 867, 786, 653, 593, 545, 486, 424, 417, 359, 282, 244, 213, 159, 133, 104, 75, 59, 54, 34, -807]}, "positions_Å": {"the saddle": "O57 2.76 8.51 12.95; Al72 2.96 8.30 14.75; O75 3.45 6.47 14.89; O81 1.20 8.07 15.24; O84 3.38 10.20 14.81; C115 4.73 8.05 20.53; C116 3.45 7.32 20.13; C117 2.91 7.80 18.78; C118 3.88 7.57 17.65; O119 3.76 8.51 16.69; O120 4.68 6.67 17.60; H121 4.57 9.13 20.57; H122 5.07 7.73 21.52; H123 5.53 7.84 19.82; H124 2.67 7.49 20.89; H125 3.62 6.25 20.09; H126 1.99 7.28 18.51; H127 2.65 8.86 18.81; H167 4.75 8.35 14.74; H168 4.54 8.39 15.80", "the surface after the step": "O57 2.75 8.54 12.87; Al65 5.18 6.32 14.33; Al72 3.11 8.24 14.60; O75 3.49 6.45 15.01; O81 1.32 8.06 15.20; O84 3.55 10.00 15.13; H167 4.77 8.18 14.25"}, "notes_on_the_results": {"doubts": ["The path's start lies 0.86 eV above the adsorbed complex. No path up to it was converged, so a higher saddle may lie there."]}}], "rates": {"about": "Rates are by transition-state theory, from each named method's energies on r²SCAN+rVV10's structures, with a value for each temperature. The spread is the range of the methods' logarithms. rev-vdW-DF2 and optB88-vdW are close kin, so their agreement shows little. Gases are ideal, with their translation, rigid rotation, symmetry number and spin. Calculated vibrations are r²SCAN+rVV10's harmonic ones, of the whole molecule and of the surface's light atoms that it engages. A small imaginary one counts as real, and any under 50 cm⁻¹ is raised to that. Every site is taken to cover 0.2 nm², to match the calculated one, to ignore its neighbours and to trap each molecule that strikes it while it's empty. Desorption follows from that by detailed balance. “At once” marks a constant over kT/h, about 10¹³ s⁻¹, where this theory fails and no spread is given. A reaction's rate is how fast an unreacted site is converted for good, if that were its only reaction. A layer's group that leaves as a molecule counts as lost only once it's in the gas. The rate includes the wait for a molecule, so it can't exceed the collisions, and methods that all reach that limit may still differ on the barrier. Tunnelling, other conformers and a weakly bound molecule's free gliding are left out, so the spread isn't the whole error. These are single steps on an ideal face, and not rates of growth.", "celsius": [150, 250, 350, 450], "gas_pressure_Pa": 10, "log10_collisions_with_a_site_per_second": [5.3, 5.2, 5.2, 5.1], "the_whole_molecule": {"vibrations": "calculated", "entropy_of_adsorption_J_per_mol_K_at_250_C_and_1_bar": -88, "desorption": {"log10_rate_constant_per_second": {"r²SCAN+rVV10": ["at once", "at once", "at once", "at once"], "rev-vdW-DF2": ["at once", "at once", "at once", "at once"], "optB88-vdW": ["at once", "at once", "at once", "at once"], "HSE06-D3(BJ)": ["at once", "at once", "at once", "at once"], "ωB97M-V": ["at once", "at once", "at once", "at once"]}}, "log10_share_of_sites_taken_if_it_did_not_react": {"r²SCAN+rVV10": [-8.4, -8.5, -8.5, -8.5], "rev-vdW-DF2": [-8.5, -8.6, -8.6, -8.5], "optB88-vdW": [-8.2, -8.2, -8.3, -8.3], "HSE06-D3(BJ)": [-8.5, -8.5, -8.5, -8.5], "ωB97M-V": [-8.2, -8.3, -8.3, -8.3], "spread": [0.3, 0.4, 0.3, 0.2]}}, "reactions": [{"equation": "C₄H₇O₂* + H₂ → nPrCOOH + H*", "vibrations": "calculated", "over_its_transition_state_from_the_bound_molecule": {"log10_prefactor_per_second_at_250_C": 11.4, "arrhenius_activation_energy_eV_at_250_C": {"r²SCAN+rVV10": 1.89, "rev-vdW-DF2": 1.91, "optB88-vdW": 2.05, "HSE06-D3(BJ)": 1.82, "ωB97M-V": 2.07}, "log10_rate_constant_per_second": {"r²SCAN+rVV10": [-11.1, -6.8, -3.9, -1.8], "rev-vdW-DF2": [-11.3, -6.9, -4.0, -1.9], "optB88-vdW": [-13.0, -8.3, -5.1, -2.9], "HSE06-D3(BJ)": [-10.3, -6.1, -3.3, -1.3], "ωB97M-V": [-13.3, -8.5, -5.3, -3.0], "spread": [3.0, 2.4, 2.0, 1.7]}}, "log10_reverse_rate_constant_per_second": {"r²SCAN+rVV10": [7.4, 8.3, 9.0, 9.4], "rev-vdW-DF2": [6.2, 7.3, 8.1, 8.7], "optB88-vdW": [5.6, 6.9, 7.8, 8.4], "HSE06-D3(BJ)": [6.6, 7.7, 8.4, 9.0], "ωB97M-V": [5.8, 7.0, 7.9, 8.5], "spread": [1.8, 1.4, 1.2, 1.0]}, "desorption_of_its_by_product": {"log10_prefactor_per_second_at_250_C": 17.2, "arrhenius_activation_energy_eV_at_250_C": {"r²SCAN+rVV10": 0.71, "rev-vdW-DF2": 0.66, "optB88-vdW": 0.94, "HSE06-D3(BJ)": 0.67, "ωB97M-V": 0.77}, "log10_rate_constant_per_second": {"r²SCAN+rVV10": [8.8, 10.4, 11.5, 12.3], "rev-vdW-DF2": [9.4, 10.9, 11.9, 12.6], "optB88-vdW": [6.0, 8.2, 9.6, 10.6], "HSE06-D3(BJ)": [9.2, 10.7, 11.8, 12.5], "ωB97M-V": [8.1, 9.8, 11.0, 11.8], "spread": [3.4, 2.7, 2.3, 2.0]}}, "log10_chance_that_a_colliding_molecule_reacts_before_it_leaves": {"r²SCAN+rVV10": [-24.8, -20.5, -17.5, -15.4], "rev-vdW-DF2": [-25.1, -20.7, -17.7, -15.6], "optB88-vdW": [-26.5, -21.8, -18.6, -16.3], "HSE06-D3(BJ)": [-24.1, -19.9, -17.0, -15.0], "ωB97M-V": [-26.7, -22.0, -18.8, -16.5], "spread": [2.6, 2.1, 1.8, 1.5]}, "log10_rate_per_site_per_second": {"r²SCAN+rVV10": [-19.6, -15.3, -12.4, -10.3], "rev-vdW-DF2": [-19.8, -15.5, -12.6, -10.4], "optB88-vdW": [-21.3, -16.6, -13.4, -11.2], "HSE06-D3(BJ)": [-18.8, -14.7, -11.9, -9.8], "ωB97M-V": [-21.5, -16.8, -13.7, -11.4], "spread": [2.7, 2.1, 1.8, 1.6]}}]}, "notes_on_the_results": {"doubts": ["The layer is crowded, in that its weakest molecule gains 0.6 eV less than a lone one in r²SCAN+rVV10. Any one molecule's loss can relieve that, so a fast loss may only thin the layer."]}, "run_times": ["r²SCAN+rVV10 relaxation, with the learned potential PET-MAD choosing the steps, 8 runs (154 to 168 atoms): 66 to 227 s each on 16 vCPUs (AMD EPYC, Intel Xeon).", "r²SCAN+rVV10 single point, with a search for lower electronic states, 11 runs (154 to 168 atoms): 55 to 178 s each on 16 vCPUs (AMD EPYC, Intel Xeon).", "r²SCAN+rVV10 relaxation of a molecule in the DFT code, with the learned potential PET-MAD choosing the steps, 2 runs (2 to 14 atoms): 13 to 46 s each on 8 vCPUs (AMD EPYC).", "r²SCAN+rVV10 single point of a molecule in the DFT code, with a search for lower electronic states, 2 runs (2 to 14 atoms): 18 to 38 s each on 8 vCPUs (AMD EPYC).", "search for the step's paths with the learned potential PET-MAD and D3(BJ) (168 atoms): 6,538 s on 32 vCPUs (AMD EPYC).", "r²SCAN+rVV10 search for saddles and their ends in the DFT code, with the learned potential PET-MAD choosing the steps (168 atoms): 2,047 s on 16 vCPUs (Intel Xeon).", "anneals by molecular dynamics, and relaxations with a learned potential, and not DFT (154 atoms): 66 s on one shared H100.", "rev-vdW-DF2 single point of a molecule in the DFT code, with a search for lower electronic states, 2 runs (2 to 14 atoms): 10 to 52 s each on 8 vCPUs (AMD EPYC, Intel Xeon).", "optB88-vdW single point of a molecule in the DFT code, with a search for lower electronic states, 2 runs (2 to 14 atoms): 10 to 49 s each on 8 vCPUs (AMD EPYC, Intel Xeon).", "HSE06-D3(BJ) single point of a molecule in the DFT code, with a search for lower electronic states, 2 runs (2 to 14 atoms): 9 to 80 s each on 8 vCPUs (AMD EPYC, Intel Xeon).", "ωB97M-V single point of a molecule in the DFT code, with a search for lower electronic states, 2 runs (2 to 14 atoms): 25 to 205 s each on 8 vCPUs (AMD EPYC, Intel Xeon).", "rev-vdW-DF2 single point, with a search for lower electronic states (166 atoms): 59 s on 16 vCPUs (AMD EPYC).", "optB88-vdW single point, with a search for lower electronic states (166 atoms): 69 s on 16 vCPUs (AMD EPYC).", "HSE06-D3(BJ) single point, with a search for lower electronic states (166 atoms): 524 s on 16 vCPUs (Intel Xeon).", "ωB97M-V single point, with a search for lower electronic states (166 atoms): 1,004 s on 16 vCPUs (Intel Xeon).", "rev-vdW-DF2 single points on 4 structures in the DFT code, with a search for lower electronic states (168 atoms): 218 s on 16 vCPUs (AMD EPYC).", "optB88-vdW single points on 4 structures in the DFT code, with a search for lower electronic states (168 atoms): 420 s on 16 vCPUs (Intel Xeon).", "HSE06-D3(BJ) single points on 4 structures in the DFT code, with a search for lower electronic states (168 atoms): 2,177 s on 16 vCPUs (Intel Xeon).", "ωB97M-V single points on 4 structures in the DFT code, with a search for lower electronic states (168 atoms): 5,825 s on 16 vCPUs (Intel Xeon).", "r²SCAN+rVV10 force constants by finite differences in the DFT code, 9 runs (154 to 168 atoms): 110 to 2,584 s each on 16 vCPUs (AMD EPYC, Intel Xeon).", "r²SCAN+rVV10 force constants by finite differences in the DFT code, 2 runs (2 to 14 atoms): 25 to 663 s each on 8 vCPUs (AMD EPYC)."]}